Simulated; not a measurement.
{"film": "amorphous In–Ga–Zn oxide (In:Ga:Zn = 5:1:3)", "defect": "one added H", "series": "Added H atoms in amorphous In–Ga–Zn oxide (In:Ga:Zn = 5:1:3), from site to site", "method": "Plane-wave PAW DFT in our DFT code, at the one k-point (¼, ¼, ¼) and at the film's own fixed lattice. r²SCAN found the structures, with the middle of a smooth cutoff at 330 eV in the searches and then at 540 eV. HSE06, DD-PBE0 and HISS are single points at those structures, at 510 eV. DD-PBE0 has 1/ε∞ = 0.255 of exact exchange, by the film's calculated ε∞, and HISS is a double range-separated hybrid. An even number of electrons was relaxed without spin, and then tested for a lower magnetic state in r²SCAN, but in the hybrids only at saddles with a narrow gap. \"HSE06, relaxed\" is no single point, but has each structure converged again in HSE06. At each charge DFT relaxed starting structures about the site, and for a full shell that stayed there a learned potential proposed more. The lowest form at the site was taken, which needn't be the lowest in the cell. Where hops were searched, it then settled, step by step, into any lower minimum that it reaches with its electrons kept, either over less than 0.2 eV or, if that minimum is no hop away, by a way no higher than its lowest hop. Values are for the settled form unless they say otherwise. H was searched throughout one sphere, of radius 3.5 Å about an O, so its forms lie at different places. At +1 it's a hydroxyl. At −1 it was searched as H⁻ on metal, and separately as a hydroxyl beside two electrons that metals trap within 4.2 Å of the H, and a level takes the lower of those in each method unless it says otherwise. That second search mostly began by drawing two metals together as the O between them made way. It had no learned potential, hops or settling, so how fast its form arises is unknown, and charge 0 wasn't started from it. A hop moves an O or H by over 1.5 Å to another site, or changes what an H is bonded to. It keeps any trapped electrons at every minimum and saddle on its way, and in r²SCAN has a barrier back of at least 0.15 eV. Its barrier is r²SCAN's highest saddle over the start, with no zero-point energy or correction for images. Where it has several, those within 0.1 eV of that one were tested too, and some lower ones, as where its prefactor is large. Its rate adds the waiting time over any of them that lengthens the wait by a quarter or more in some method. An untested one may still be the slowest. A rate is along that one way, and counts no time in any minimum but the start. A hop's end may fall further. A single hop may be undone, so these aren't the activation energies of diffusion. Climbing-image nudged elastic bands (NEBs) ran towards the likeliest neighbouring minima. A saddle was sought at each hump, and any that converged was relaxed down both sides, until saddles, or NEBs with no hump, joined the two ends, or a few rounds had run. The lowest hops found are given, with each sort of end in turn. Rates are from harmonic transition-state theory with quantum modes and no thermal expansion, times Skodje and Truhlar's tunnelling factor for a parabolic barrier. A prefactor is one saddle's rate divided by exp(−barrier/kT), so it includes the zero-point energy, which the barrier leaves out. Every method's rate has r²SCAN's prefactor, in which any other mode within 15 cm⁻¹ of zero counts as 15. The modes are the whole cell's, at the lower cutoff. Structures and charges are r²SCAN's. In, Ga and Zn count as bonded to O within 2.65, 2.35 and 2.5 Å, and to H within 2.45, 2.2 and 2.25. A bond to O is broken or made if it passes that by 0.15 Å on both sides. Coordinates are in Å from the O, the vacant site, the H or the middle of two H.", "film's_making": "The film is modelled by 6 cubic, periodic and stoichiometric cells of 168 atoms, with no surface and no hydrogen of their own. A learned potential cooled each from a melt, at 10 K/ps from 1,900 to 700 K, at no pressure. 2 more of this film's cells were dropped for beginning to crystallise. r²SCAN relaxed the cells to zero pressure, though a cube keeps a shear stress of about 1 GPa, and aged them: it put a vacancy (neutral, and +2) or a proton at each O, or a hydride beside each metal atom, relaxed, undid that and relaxed again, and kept any form that was over 0.04 eV lower with no O–O or metal–metal bond. A wider search can still find lower ones. A sputtered or ALD film isn't made so, and its structure may differ.", "known_errors": "At 34 sites r²SCAN's search was repeated with twice the effort and another seed. Of their 50 lowest barriers, 37 stayed within 0.05 eV. The rest moved by a median of 24%, and three several-fold, mostly as the defect began in another form. At the full cutoff and with opposite finite differences, 12 hops' r²SCAN prefactors moved by 0.08 of a decade (root mean square; 20%), but the harmonic approximation itself wasn't tested. Converged again in cells eight times as large, in r²SCAN at the lower cutoff, 61 barriers moved by 0.10 eV (root mean square; 12% of their mean), and most where the defect rearranges the film widely. Nine more had saddles whose filled level lay over r²SCAN's conduction edge or within 0.3 eV of it, and at least four of those ionised. Even with their electrons kept at the defect, the nine fell by 25% on average (17% in HSE06 at those structures), and two by over 75%. At the same structures, 31 r²SCAN barriers differed in VASP by 0.05 eV (root mean square; 6%). Against the RPA at the same structures, 36 barriers of defects with H were on average 12% lower in r²SCAN, and 7 to 8% in HSE06 and DD-PBE0, while HISS's scattered by 12%. For 24 of bare vacancies, the root mean square difference was 5% in HSE06 and DD-PBE0, 10% in r²SCAN and 14% in HISS. ", "lab_check": "We found no measurement of single hops in a film, or of H⁻'s, so only H⁺'s long-range diffusion was tested. For H⁺ in crystalline In₂O₃, HSE06's diffusivity at 450 °C was 6 times the measured one, within our bar of 30 times, but its activation energy was 44% (0.21 eV) too high, which misses our bar of 25%. In amorphous InGaZnO₄, HSE06's diffusivity (a geometric mean of eight cells) was off from four measured ones by a factor of 12 (from the logarithms' root mean square), within the bar of 30, being about 12 times too low at 100 °C and 19 times too high at 400. Its activation energy was 54% (0.44 eV) over the slope through those four, which misses the bar of 25%, and the other methods' were 46 to 68% over. The search was widened after the first comparison, in which HSE06 had a factor of 14 and 61%. The four are from one study, by way of a later paper's figure, of films rich in H whose ratio we took to be 1:1:1, and don't lie on one line: deuterium's slope up to 200 °C is 0.89 eV, and H's from 300 °C is 1.29. In crystalline ZnO, where we set no bar as measured slopes disagree, HSE06's diffusivity at 300 °C was about 85 times two measured ones, which traps may lower. Models of films' anneals and transistors' drift that were built on like calculations have missed their tests against measurements.", "cell": {"atoms": "In40 Ga8 Zn24 O96", "side_Å": 12.97, "film's_density_g/cm³": 6.31}, "site": "cell 5, site 89, an O that was chosen at random, apart from its cell's others", "charges": [{"charge": "+1", "start": {"hydrogen_is": "a hydroxyl", "hydrogen": [{"nearest_O_Å": 0.975, "next_O_Å": 2.03, "between_those_O_Å": 2.97, "nearest_O's_metals": "Zn at 2.20 Å (5 O), In at 2.25 Å (6 O), In at 2.32 Å (5 O), In at 2.46 Å (6 O)", "Bader_charge_e": 0.59}]}, "search": "17 relaxations at neighbouring places, 24 NEBs and 29 saddles", "hops": [{"hop": "the proton moves to another O", "saddles_on_the_way": 2, "at_the_highest": "H turns on its O", "H_moves_Å": [3.15], "film's_change": {"furthest_move": "In by 0.61 Å", "move_over_0.5_Å": "1 In and 1 O", "bonds_broken": "1 In–O and 1 Zn–O", "bonds_made": "1 In–O"}, "saddle": {"its_unstable_mode_moves_most": "H", "hydrogen": [{"nearest_O_Å": 0.965, "next_O_Å": 2.31, "between_those_O_Å": 2.92, "nearest_O's_metals": "Zn at 2.09 Å (5 O), In at 2.27 Å (5 O), In at 2.36 Å (6 O)", "Bader_charge_e": 0.54}], "atoms_within_3.5_Å_of_the_moving_H_xyz": "H 0.00 0.00 0.00; O -0.46 0.84 0.09; In 2.07 -0.12 -0.79; O 0.58 -0.81 -2.08; O 1.49 -1.87 0.46; In -2.50 -0.36 0.21; Zn -0.79 1.44 2.06; O -1.52 -2.27 -0.42; O 0.61 0.20 2.85; In 0.01 2.70 -1.13; In -0.24 -2.62 1.37; O 1.85 1.88 -1.68; O 2.88 0.94 0.85; O -1.84 -1.45 2.12; O -2.68 1.23 1.56; Zn -0.32 0.35 -3.41; In -0.77 -2.41 -2.38; O -3.03 0.19 -1.70", "imaginary_wavenumber_cm⁻¹": 363}, "end": {"hydrogen_is": "a hydroxyl", "hydrogen": [{"nearest_O_Å": 0.973, "next_O_Å": 2.15, "between_those_O_Å": 2.75, "nearest_O's_metals": "Zn at 2.03 Å (4 O), In at 2.26 Å (6 O), In at 2.27 Å (5 O)", "Bader_charge_e": 0.56}]}, "end_over_the_start_eV": {"r²SCAN": 0.66, "HSE06": 0.78, "DD-PBE0": 0.79, "HISS": 0.89, "HSE06, relaxed": 0.73}, "barrier_eV": {"r²SCAN": 0.98, "HSE06": 1.06, "DD-PBE0": 1.07, "HISS": 1.14, "HSE06, relaxed": 1.04}, "barrier's_range_across_methods": {"eV": 0.16, "percent_of_their_mean": 15}, "zero-point_change_eV": -0.05, "rates": {"100 °C": {"prefactor_THz": 44.0, "log10_of_the_rate_per_second": {"r²SCAN": 0.4, "HSE06": -0.7, "DD-PBE0": -0.8, "HISS": -1.8, "HSE06, relaxed": -0.5}, "range_in_decades": 2.2, "H's_rate_over_D's": 1.5}, "250 °C": {"prefactor_THz": 36.0, "log10_of_the_rate_per_second": {"r²SCAN": 4.1, "HSE06": 3.3, "DD-PBE0": 3.3, "HISS": 2.5, "HSE06, relaxed": 3.5}, "range_in_decades": 1.6, "H's_rate_over_D's": 1.4}, "400 °C": {"prefactor_THz": 34.0, "log10_of_the_rate_per_second": {"r²SCAN": 6.2, "HSE06": 5.6, "DD-PBE0": 5.5, "HISS": 5.0, "HSE06, relaxed": 5.7}, "range_in_decades": 1.2, "H's_rate_over_D's": 1.4}}}, {"hop": "the proton moves to another O", "saddles_on_the_way": 2, "at_the_highest": "H turns on its O", "H_moves_Å": [3.84], "film's_change": {"furthest_move": "O by 0.60 Å", "move_over_0.5_Å": "1 O", "bonds_broken": "1 Zn–O", "bonds_made": "1 In–O"}, "saddle": {"its_unstable_mode_moves_most": "H", "hydrogen": [{"nearest_O_Å": 0.953, "next_O_Å": 2.01, "between_those_O_Å": 2.72, "nearest_O's_metals": "Zn at 2.05 Å (5 O), In at 2.16 Å (6 O), In at 2.64 Å (5 O)", "Bader_charge_e": 0.51}], "atoms_within_3.5_Å_of_the_moving_H_xyz": "H 0.00 0.00 0.00; O 0.44 0.49 -0.69; O -0.07 -1.97 0.35; In -1.89 -0.57 0.95; In 1.57 -1.00 1.18; O 0.04 -0.10 2.33; Zn -1.08 1.73 -1.27; O -1.92 1.54 0.84; O -2.18 -1.17 -1.12; In 1.95 1.96 -0.25; In -0.64 -2.45 -1.75; O 3.11 0.25 0.38; O 0.09 3.16 -0.47; O 1.53 2.29 1.90; In -0.49 2.93 1.61; O -0.64 1.11 -3.16; O 1.05 -1.77 -2.72", "imaginary_wavenumber_cm⁻¹": 675}, "end": {"hydrogen_is": "a hydroxyl", "hydrogen": [{"nearest_O_Å": 0.975, "next_O_Å": 2.08, "between_those_O_Å": 2.95, "nearest_O's_metals": "In at 2.23 Å (6 O), In at 2.29 Å (5 O), In at 2.32 Å (6 O), In at 2.49 Å (7 O)", "Bader_charge_e": 0.58}]}, "end_over_the_start_eV": {"r²SCAN": 0.71, "HSE06": 0.8, "DD-PBE0": 0.81, "HISS": 0.9, "HSE06, relaxed": 0.77}, "barrier_eV": {"r²SCAN": 1.27, "HSE06": 1.38, "DD-PBE0": 1.39, "HISS": 1.55, "HSE06, relaxed": 1.37}, "barrier's_range_across_methods": {"eV": 0.28, "percent_of_their_mean": 20}, "zero-point_change_eV": -0.07, "rates": {"100 °C": {"prefactor_THz": 900.0, "log10_of_the_rate_per_second": {"r²SCAN": -2.2, "HSE06": -3.7, "DD-PBE0": -3.8, "HISS": -6.0, "HSE06, relaxed": -3.5}, "range_in_decades": 3.8, "H's_rate_over_D's": 1.6}, "250 °C": {"prefactor_THz": 670.0, "log10_of_the_rate_per_second": {"r²SCAN": 2.6, "HSE06": 1.5, "DD-PBE0": 1.5, "HISS": -0.1, "HSE06, relaxed": 1.7}, "range_in_decades": 2.7, "H's_rate_over_D's": 1.4}, "400 °C": {"prefactor_THz": 610.0, "log10_of_the_rate_per_second": {"r²SCAN": 5.3, "HSE06": 4.4, "DD-PBE0": 4.4, "HISS": 3.2, "HSE06, relaxed": 4.5}, "range_in_decades": 2.1, "H's_rate_over_D's": 1.4}}}, {"hop": "the proton moves to another O", "saddles_on_the_way": 2, "H_moves_Å": [3.71], "film's_change": {"furthest_move": "In by 0.86 Å", "move_over_0.5_Å": "1 In and 1 O", "bonds_broken": "2 In–O and 1 Zn–O", "bonds_made": "2 In–O"}, "saddle": {"its_unstable_mode_moves_most": "H", "hydrogen": [{"nearest_O_Å": 1.155, "next_O_Å": 1.3, "between_those_O_Å": 2.43, "nearest_O's_metals": "In at 2.22 Å (7 O), In at 2.25 Å (5 O), In at 2.37 Å (6 O), Zn at 2.48 Å (5 O)", "Bader_charge_e": 0.57}], "atoms_within_3.5_Å_of_the_moving_H_xyz": "H 0.00 0.00 0.00; O -1.00 0.37 0.44; O 0.91 -0.60 -0.71; Zn -0.29 0.62 -1.92; In -0.98 -1.85 0.35; In 0.34 2.04 1.14; O 0.75 2.06 -1.01; O 0.71 -1.43 1.90; In 2.57 0.77 -0.77; O 2.22 1.09 1.41; In 2.15 -2.08 0.46; O -2.21 0.25 -2.17; O -1.46 -2.42 -1.66; In -3.24 0.58 -0.30; O 0.62 -3.36 -0.20; O -0.11 1.40 3.15", "imaginary_wavenumber_cm⁻¹": 739}, "end": {"hydrogen_is": "a hydroxyl", "hydrogen": [{"nearest_O_Å": 0.97, "next_O_Å": 2.07, "between_those_O_Å": 3.04, "nearest_O's_metals": "In at 2.24 Å (6 O), In at 2.25 Å (6 O), In at 2.45 Å (7 O)", "Bader_charge_e": 0.54}]}, "end_over_the_start_eV": {"r²SCAN": 0.82, "HSE06": 0.91, "DD-PBE0": 0.92, "HISS": 0.98, "HSE06, relaxed": 0.92}, "barrier_eV": {"r²SCAN": 1.29, "HSE06": 1.33, "DD-PBE0": 1.35, "HISS": 1.46, "HSE06, relaxed": 1.32}, "barrier's_range_across_methods": {"eV": 0.17, "percent_of_their_mean": 12}, "zero-point_change_eV": -0.13, "other_saddles_that_slow_it": [{"over_r²SCAN's_highest_eV": {"r²SCAN": -0.02, "HSE06": 0.05, "DD-PBE0": 0.04, "HISS": 0.1}, "imaginary_wavenumber_cm⁻¹": 675, "zero-point_change_eV": -0.07, "prefactor_THz": {"100 °C": 900.0, "250 °C": 670.0, "400 °C": 610.0}}], "rates": {"100 °C": {"prefactor_THz": 2800.0, "log10_of_the_rate_per_second": {"r²SCAN": -2.4, "HSE06": -3.7, "DD-PBE0": -3.8, "HISS": -6.0, "HSE06, relaxed": -3.5}, "range_in_decades": 3.6, "H's_rate_over_D's": 2.5}, "250 °C": {"prefactor_THz": 890.0, "log10_of_the_rate_per_second": {"r²SCAN": 2.3, "HSE06": 1.4, "DD-PBE0": 1.3, "HISS": -0.2, "HSE06, relaxed": 1.6}, "range_in_decades": 2.4, "H's_rate_over_D's": 2.1}, "400 °C": {"prefactor_THz": 490.0, "log10_of_the_rate_per_second": {"r²SCAN": 4.8, "HSE06": 4.2, "DD-PBE0": 4.2, "HISS": 3.1, "HSE06, relaxed": 4.4}, "range_in_decades": 1.8, "H's_rate_over_D's": 1.9}}, "notes": ["Its rates, and H's over D's (in r²SCAN), count the other saddle given too, while the barrier and the prefactor beside them are those of r²SCAN's highest alone. A height over it is from single points at both saddles, as the search left them, with spin tested only at a narrow gap. Relaxed HSE06 takes HSE06's."]}]}, {"charge": "−1", "start": {"hydrogen_is": "H on metal", "hydrogen": [{"nearest_O_Å": 2.574, "its_metals": "In at 1.96 Å (5 O), In at 1.96 Å (5 O)", "Bader_charge_e": -0.49}]}, "search": "22 relaxations at neighbouring places, 9 NEBs and 14 saddles", "ionising": "It can give electrons to the conduction band, as it becomes a hydroxyl. In r²SCAN the lowest such way found has its top 1.34 eV over the start. That is only an upper bound, and has no rate, since the band lies well over its true edge at this k-point.", "hops": [{"hop": "H moves among the metals", "saddles_on_the_way": 1, "H_moves_Å": [3.11], "film's_change": {"furthest_move": "O by 1.05 Å", "move_over_0.5_Å": "2 O", "bonds_broken": "2 In–O", "bonds_made": "1 In–O"}, "saddle": {"its_unstable_mode_moves_most": "H", "hydrogen": [{"nearest_O_Å": 2.358, "its_metals": "Zn at 1.82 Å (4 O), In at 2.40 Å (5 O)", "Bader_charge_e": -0.48}], "atoms_within_3.5_Å_of_the_moving_H_xyz": "H 0.00 0.00 0.00; Zn 1.09 0.92 -1.14; O 1.68 1.45 0.79; In -0.29 2.11 1.12; Zn -0.03 -1.88 -1.62; In 1.53 -0.32 1.95; O -1.77 -1.01 -1.52; O 1.67 -0.93 -1.80; O -0.51 1.65 -2.05; O -0.33 0.42 2.64; Zn -2.21 1.01 -1.34; O -2.26 2.04 0.38; O 2.09 -2.04 0.95; O -1.93 -2.26 1.35; Ga -2.86 -1.75 -0.21; Ga 2.86 -1.76 -0.67", "imaginary_wavenumber_cm⁻¹": 130}, "end": {"hydrogen_is": "H on metal", "hydrogen": [{"nearest_O_Å": 2.426, "its_metals": "In at 1.78 Å (4 O), Zn at 1.95 Å (4 O)", "Bader_charge_e": -0.38}]}, "end_over_the_start_eV": {"r²SCAN": 0.31, "HSE06": 0.3, "DD-PBE0": 0.31, "HISS": 0.39, "HSE06, relaxed": 0.3}, "barrier_eV": {"r²SCAN": 0.82, "HSE06": 0.87, "DD-PBE0": 0.88, "HISS": 1.03, "HSE06, relaxed": 0.83}, "barrier's_range_across_methods": {"eV": 0.21, "percent_of_their_mean": 24}, "zero-point_change_eV": -0.05, "rates": {"100 °C": {"prefactor_THz": 18.0, "log10_of_the_rate_per_second": {"r²SCAN": 2.1, "HSE06": 1.5, "DD-PBE0": 1.4, "HISS": -0.7, "HSE06, relaxed": 2.1}, "range_in_decades": 2.9, "H's_rate_over_D's": 1.3}, "250 °C": {"prefactor_THz": 13.0, "log10_of_the_rate_per_second": {"r²SCAN": 5.2, "HSE06": 4.8, "DD-PBE0": 4.7, "HISS": 3.2, "HSE06, relaxed": 5.1}, "range_in_decades": 2.0, "H's_rate_over_D's": 1.2}, "400 °C": {"prefactor_THz": 12.0, "log10_of_the_rate_per_second": {"r²SCAN": 6.9, "HSE06": 6.6, "DD-PBE0": 6.5, "HISS": 5.3, "HSE06, relaxed": 6.9}, "range_in_decades": 1.6, "H's_rate_over_D's": 1.1}}}, {"hop": "H moves among the metals", "saddles_on_the_way": 1, "H_moves_Å": [3.37], "film's_change": {"furthest_move": "O by 1.20 Å", "move_over_0.5_Å": "3 O", "bonds_broken": "2 In–O", "bonds_made": "1 In–O, 1 Ga–O and 1 Zn–O"}, "saddle": {"its_unstable_mode_moves_most": "H", "hydrogen": [{"nearest_O_Å": 2.396, "its_metals": "Zn at 1.82 Å (4 O), In at 2.10 Å (6 O)", "Bader_charge_e": -0.5}], "atoms_within_3.5_Å_of_the_moving_H_xyz": "H 0.00 0.00 0.00; Zn -0.79 0.66 -1.50; In -1.29 -1.25 1.08; O -2.12 -0.66 -0.91; Ga 2.10 0.99 -0.62; O 1.99 0.88 1.20; O 0.81 -1.82 1.63; O 0.84 1.81 -1.70; In 1.23 -2.28 -0.46; O 2.44 -0.74 -1.21; O -0.72 -3.06 -0.37; O -2.81 0.33 1.48; In 0.77 2.33 2.10; O -2.43 1.85 -1.46", "imaginary_wavenumber_cm⁻¹": 175}, "end": {"hydrogen_is": "H on metal", "hydrogen": [{"nearest_O_Å": 2.372, "its_metals": "In at 1.84 Å (5 O), Zn at 1.87 Å (4 O)", "Bader_charge_e": -0.45}]}, "end_over_the_start_eV": {"r²SCAN": 0.82, "HSE06": 0.96, "DD-PBE0": 0.97, "HISS": 1.24, "HSE06, relaxed": 0.92}, "barrier_eV": {"r²SCAN": 1.41, "HSE06": 1.54, "DD-PBE0": 1.55, "HISS": 1.78, "HSE06, relaxed": 1.52}, "barrier's_range_across_methods": {"eV": 0.36, "percent_of_their_mean": 23}, "zero-point_change_eV": -0.08, "rates": {"100 °C": {"prefactor_THz": 250.0, "log10_of_the_rate_per_second": {"r²SCAN": -4.7, "HSE06": -6.4, "DD-PBE0": -6.5, "HISS": -9.6, "HSE06, relaxed": -6.2}, "range_in_decades": 4.9, "H's_rate_over_D's": 1.4}, "250 °C": {"prefactor_THz": 180.0, "log10_of_the_rate_per_second": {"r²SCAN": 0.6, "HSE06": -0.6, "DD-PBE0": -0.7, "HISS": -2.9, "HSE06, relaxed": -0.4}, "range_in_decades": 3.5, "H's_rate_over_D's": 1.3}, "400 °C": {"prefactor_THz": 160.0, "log10_of_the_rate_per_second": {"r²SCAN": 3.6, "HSE06": 2.7, "DD-PBE0": 2.6, "HISS": 0.9, "HSE06, relaxed": 2.8}, "range_in_decades": 2.7, "H's_rate_over_D's": 1.2}}}]}], "note_on_the_runs": "A run of rough relaxations has up to four, with the time of all and the steps of the longest.", "run_times": ["rough r²SCAN relaxations of a search, in our DFT code, 11 runs (169 atoms): 91 to 556 s each on 8 vCPUs (AMD EPYC).", "rough r²SCAN bands, with their saddles and descents, in our DFT code, 33 runs (169 atoms): 181 to 2,226 s each on 8 vCPUs (AMD EPYC, Intel Xeon).", "r²SCAN saddle search and single point, in our DFT code, 6 runs (169 atoms): 276 to 606 s each on 8 vCPUs (AMD EPYC).", "single points in HSE06, DD-PBE0, HISS, with the search for lower states, in our DFT code, 10 runs (169 atoms): 40 to 57 s each on one H200.", "HSE06 saddle search and single point, in our DFT code, 5 runs (169 atoms): 34 to 53 s each on one H200.", "r²SCAN relaxation and single point, in our DFT code, 5 runs (169 atoms): 250 to 277 s each on 8 vCPUs (AMD EPYC).", "HSE06 relaxation and single point, in our DFT code, 5 runs (169 atoms): 22 to 30 s each on one H200.", "the whole cell's rough r²SCAN force constants, by finite differences, in our DFT code, 7 runs (169 atoms): 179 to 231 s each on one H200.", "the whole cell's rough r²SCAN force constants, by finite differences, in our DFT code (169 atoms): 189 s on one H100.", "single points in r²SCAN, HSE06, DD-PBE0, HISS, with the search for lower states, in our DFT code, 3 runs (169 atoms): 45 to 49 s each on one H100."]}